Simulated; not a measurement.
{"formula": "PrMg2Ni9", "space_group": "R-3m", "property": "phonon-limited electrical resistivity", "method": {"name": "An attempt at harmonic phonons and their coupling to the electrons by linear response in r²SCAN, without spin–orbit coupling, and then at the Boltzmann equation, whose result our own script scales to the converged plasma energy", "program": "our DFT code", "known_error": "In our tests it gave 0.35 to 1.6 times the measured resistivities of 37 compounds, and typically 0.85 times, but no crystal in those tests has 4f moments."}, "notes": ["Spin fluctuations are left out, and if they are strong here they would add to the resistivity. The 4f moments of Pr, which would scatter the carriers too, are left out.", "The remaining notes are on the crystal's structure and ground state.", "Pr is calculated as trivalent, with its 4f electrons held in the core, so their moment and levels are left out. Its PAW file is pslibrary's, regenerated with an added f projector that was set by agreement with VASP."], "caution": "Some of these results are doubtful; see the notes after them.", "values": {"resistivity_300K_microohm_cm": null}, "structure": {"cell": {"a": 4.863, "c": 23.447}, "sites": [["Pr", "3a", 0, 0, 0], ["Mg", "6c", 0, 0, 0.1448], ["Ni", "3b", 0, 0, 0.5], ["Ni", "6c", 0, 0, 0.3337], ["Ni", "18h", 0.1653, 0.8347, 0.2483]], "relaxed_in": "r²SCAN", "starting_structure": "a calculated one from the Materials Project"}, "ground_state": {"method": "r²SCAN", "program": "our DFT code", "energy_above_hull_meV_per_atom": 4, "magnetic_order_without_4f_moments": "ferromagnetic"}, "notes_on_the_results": {"notes": ["No value is given. The ground state has moments, which a run in PBEsol didn't keep, and this calculation is of the crystal without them.", "The run's numbers follow all the same. They may be far off.", "Our DFT code relaxed the crystal again in r²SCAN, where its volume is 0.6% smaller. Linear response gave its harmonic phonons and their coupling to the electrons, on a mesh that stands for a supercell 14 Å wide. The electrons' smearing of 0.4 eV, with which the phonons were calculated, can hide a weak charge-density wave. For the sums over the Fermi surface, the phonons and their coupling were interpolated onto a much denser mesh.", "By the Boltzmann equation, phonons give a perfect crystal 33.6 μΩ cm at 300 K, as the inverse of its mean conductivity. It is 27.7 in the plane of a and b, and 58.4 along c.", "Carriers, in r²SCAN: a plasma energy of 3.05 eV, 1.08 states per eV per atom at the Fermi level, and a root mean square speed of 0.21 × 10⁶ m/s. The plasma energy is a root mean square over directions. It is 3.36 in the plane of a and b, and 2.33 along c.", "Scattering: λ = 0.24, and λ_tr = 0.27 with each collision counted by how much it turns the current. Half of λ_tr comes from phonons under 18.4 meV. The lifetime, by Drude's formula, is 15.6 fs.", "In μΩ cm, the resistivity is 1207 λ_tr over the square of the plasma energy in eV, times 0.95 for how fully 300 K excites the phonons, and times 1.01 for the rest: the current favours the states that scatter least, and the bands change within kT of the Fermi level. With only the temperature and the phonons' excitation changed, as in Ziman's formula, it rises by 0.368% per K at 300 K, and falls to 4.78 μΩ cm at 77 K, where that formula errs high. Half of the resistivity at 77 K comes from phonons under 16.9 meV.", "The mean free path, weighted by the current, is 4.17 nm. A square wire 8 nm wide along a, the best of three directions at right angles, would have 37.6 μΩ cm, if its walls scatter every electron diffusely. Wires in other directions may differ: in our two tests on cubic metals, they gave up to 7% more in NiAl, and about twice as much in ReO₃.", "By Drude's formula, the resistivity is scaled from the plasma energy on the Fermi surface's mesh to the converged one. The mean free path isn't scaled, and its change with the mesh isn't given. With an eighth of the points on the mesh for the Fermi surface, the resistivity comes out 4% lower, and changes by up to 4% along single directions, and the wire's differs by 3%. The full mesh's density of states is within 3% of the converged one. The phonons' own mesh wasn't refined. At q = (0, 0, 1.5) and q = (0.5, 0, 0.5) in the reciprocal axes of the cell that is given, where a distortion would double the primitive cell, the phonons are merely interpolated, so an instability there could be missed.", "The remaining notes are on the crystal's structure and ground state.", "DFT often gives a metal weak moments, outside its 4f shells, that the real one lacks, so this one's may not be real. In the real crystal, ordered 4f spins can induce such weak moments, and set their order."]}, "run_times": {"this_property": ["Our DFT code, r²SCAN single point, 2 runs (12 atoms): 10 s (64 k-points) and 27 s (500 k-points) on 4 vCPUs (Intel Xeon).", "Our DFT code, r²SCAN relaxation (12 atoms, 256 k-points, 5 steps): 13 s on 16 vCPUs (Intel Xeon).", "Our DFT code, r²SCAN DFPT electron–phonon coupling with its ground state, Boltzmann resistivity and Eliashberg equations (12 atoms, 128 k-points, 16-point q-mesh, 3,456-point fine k- and q-mesh): 36 min on 60 vCPUs (Intel Xeon).", "Together these used 37 vCPU-hours."]}}